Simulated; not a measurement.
{"series": "insertion in a surface bond, as the reaction changes (crystal: Si; face: (001)-2×1; cover of the other sites: Cl; at a surface Ge atom next to Ge)", "what_changes": "the reaction", "about": "These values are gathered from the members' own records, and the series may have further members that aren't given here. A pair of members is compared in the methods that have both. The methods disagree on it if two put it in opposite orders, each by more than any stated margin, and it's otherwise too close to tell if one is within that margin. Signs are counted likewise. A percentage is null where the mean size is within the margin. Agreement between methods doesn't show that they're right.", "quantities": [{"quantity": "the barrier from the lowest earlier minimum on the surface to the saddle, in eV", "methods_and_checks": ["Plane-wave PAW DFT on slabs in the DFT code, with no zero-point terms. A learned potential proposed the structures, r²SCAN+rVV10 converged them, and any other method is a single point on those. This sort of step hasn't been checked against measurements. Where 17 of our saddles' energies from the gas were set against experiments, mostly for small molecules on silicon and metals, r²SCAN+rVV10 was off by 0.38 eV on average (70% of their mean size), and too low in 16. On the same structures the error was 0.30 eV (55%) in rev-vdW-DF2, 0.28 eV (51%) in RPBE. RPBE has no dispersion term, so can put a state that dispersion binds, as it does a large adsorbed molecule, far too high. The methods' agreement is therefore also counted without it. A value “on a cluster” is a hybrid's on the slab, corrected to the named method on a cluster that is cut from it, and so isn't independent of that hybrid's."], "members": [{"member": "GeCl₂(g) + Cl* → GeCl₃*", "r²SCAN+rVV10": 0.59, "CCSD(T) on a cluster": 0.8, "HSE06-D3(BJ)": 0.67, "rev-vdW-DF2": 0.64, "RPBE": 1.12, "ωB97M-V": 0.84}, {"member": "GeH₂(g) + Cl* → GeH₂Cl*", "note": "Its own record lists a doubt.", "r²SCAN+rVV10": 0.04, "CCSD(T) on a cluster": 0.11, "HSE06-D3(BJ)": 0.07, "rev-vdW-DF2": 0.02, "RPBE": 0.04, "ωB97M-V": 0.11}, {"member": "SiCl₂(g) + Cl* → SiCl₃*", "r²SCAN+rVV10": 0.19, "CCSD(T) on a cluster": 0.39, "HSE06-D3(BJ)": 0.2, "rev-vdW-DF2": 0.22, "RPBE": 0.64, "ωB97M-V": 0.38}, {"member": "SiH₂(g) + Cl* → SiH₂Cl*", "note": "Its own record lists a doubt.", "r²SCAN+rVV10": 0.02, "CCSD(T) on a cluster": 0.04, "HSE06-D3(BJ)": 0.03, "rev-vdW-DF2": 0.04, "RPBE": 0.03, "ωB97M-V": 0.03}], "agreement": {"margin": 0.03, "all methods but CCSD(T) on a cluster and RPBE": {"on_each_member's_sign": {"agree": 2, "disagree": 0, "too_close_to_tell": 2}, "on_each_pair's_order": {"agree": 5, "disagree": 0, "too_close_to_tell": 1}}, "all methods": {"on_each_member's_sign": {"agree": 2, "disagree": 0, "too_close_to_tell": 2}, "on_each_pair's_order": {"agree": 5, "disagree": 0, "too_close_to_tell": 1}}, "HSE06-D3(BJ) against r²SCAN+rVV10": {"on_each_member's_sign": {"agree": 3, "disagree": 0, "too_close_to_tell": 1}, "on_each_pair's_order": {"agree": 5, "disagree": 0, "too_close_to_tell": 1}, "mean_difference": 0.0325, "mean_absolute_difference_as_percent_of_the_mean_size": 15.5, "mean_absolute_difference_in_changes_between_members_as_percent_of_their_mean_size": 12.4}, "rev-vdW-DF2 against r²SCAN+rVV10": {"on_each_member's_sign": {"agree": 2, "disagree": 0, "too_close_to_tell": 2}, "on_each_pair's_order": {"agree": 5, "disagree": 0, "too_close_to_tell": 1}, "mean_difference": 0.02, "mean_absolute_difference_as_percent_of_the_mean_size": 14.3, "mean_absolute_difference_in_changes_between_members_as_percent_of_their_mean_size": 11.8}, "ωB97M-V against r²SCAN+rVV10": {"on_each_member's_sign": {"agree": 3, "disagree": 0, "too_close_to_tell": 1}, "on_each_pair's_order": {"agree": 5, "disagree": 0, "too_close_to_tell": 1}, "mean_difference": 0.13, "mean_absolute_difference_as_percent_of_the_mean_size": 61.9, "mean_absolute_difference_in_changes_between_members_as_percent_of_their_mean_size": 45.2}, "CCSD(T) on a cluster against r²SCAN+rVV10": {"on_each_member's_sign": {"agree": 3, "disagree": 0, "too_close_to_tell": 1}, "on_each_pair's_order": {"agree": 5, "disagree": 0, "too_close_to_tell": 1}, "mean_difference": 0.125, "mean_absolute_difference_as_percent_of_the_mean_size": 59.5, "mean_absolute_difference_in_changes_between_members_as_percent_of_their_mean_size": 37.6}, "RPBE against r²SCAN+rVV10": {"on_each_member's_sign": {"agree": 3, "disagree": 0, "too_close_to_tell": 1}, "on_each_pair's_order": {"agree": 5, "disagree": 0, "too_close_to_tell": 1}, "mean_difference": 0.248, "mean_absolute_difference_as_percent_of_the_mean_size": 117.9, "mean_absolute_difference_in_changes_between_members_as_percent_of_their_mean_size": 109.1}}}, {"quantity": "the largest rise on the whole way from the reactants to the products, any desorption included, in eV", "methods_and_checks": ["Plane-wave PAW DFT on slabs in the DFT code, with no zero-point terms. A learned potential proposed the structures, r²SCAN+rVV10 converged them, and any other method is a single point on those. This sort of step hasn't been checked against measurements. Where 17 of our saddles' energies from the gas were set against experiments, mostly for small molecules on silicon and metals, r²SCAN+rVV10 was off by 0.38 eV on average (70% of their mean size), and too low in 16. On the same structures the error was 0.30 eV (55%) in rev-vdW-DF2, 0.28 eV (51%) in RPBE. RPBE has no dispersion term, so can put a state that dispersion binds, as it does a large adsorbed molecule, far too high. The methods' agreement is therefore also counted without it. A value “on a cluster” is a hybrid's on the slab, corrected to the named method on a cluster that is cut from it, and so isn't independent of that hybrid's."], "members": [{"member": "GeCl₂(g) + Cl* → GeCl₃*", "r²SCAN+rVV10": 0.59, "CCSD(T) on a cluster": 0.8, "HSE06-D3(BJ)": 0.67, "rev-vdW-DF2": 0.64, "RPBE": 1.23, "ωB97M-V": 0.84}, {"member": "GeH₂(g) + Cl* → GeH₂Cl*", "note": "Its own record lists a doubt.", "r²SCAN+rVV10": 0.04, "CCSD(T) on a cluster": 0.11, "HSE06-D3(BJ)": 0.07, "rev-vdW-DF2": 0.02, "RPBE": 0.23, "ωB97M-V": 0.11}, {"member": "SiCl₂(g) + Cl* → SiCl₃*", "r²SCAN+rVV10": 0.19, "CCSD(T) on a cluster": 0.39, "HSE06-D3(BJ)": 0.2, "rev-vdW-DF2": 0.22, "RPBE": 0.79, "ωB97M-V": 0.38}, {"member": "SiH₂(g) + Cl* → SiH₂Cl*", "note": "Its own record lists a doubt.", "r²SCAN+rVV10": 0.02, "CCSD(T) on a cluster": 0.04, "HSE06-D3(BJ)": 0.03, "rev-vdW-DF2": 0.04, "RPBE": 0.03, "ωB97M-V": 0.03}], "agreement": {"margin": 0.03, "all methods but CCSD(T) on a cluster and RPBE": {"on_each_member's_sign": {"agree": 2, "disagree": 0, "too_close_to_tell": 2}, "on_each_pair's_order": {"agree": 5, "disagree": 0, "too_close_to_tell": 1}}, "all methods": {"on_each_member's_sign": {"agree": 2, "disagree": 0, "too_close_to_tell": 2}, "on_each_pair's_order": {"agree": 5, "disagree": 0, "too_close_to_tell": 1}}, "HSE06-D3(BJ) against r²SCAN+rVV10": {"on_each_member's_sign": {"agree": 3, "disagree": 0, "too_close_to_tell": 1}, "on_each_pair's_order": {"agree": 5, "disagree": 0, "too_close_to_tell": 1}, "mean_difference": 0.0325, "mean_absolute_difference_as_percent_of_the_mean_size": 15.5, "mean_absolute_difference_in_changes_between_members_as_percent_of_their_mean_size": 12.4}, "rev-vdW-DF2 against r²SCAN+rVV10": {"on_each_member's_sign": {"agree": 2, "disagree": 0, "too_close_to_tell": 2}, "on_each_pair's_order": {"agree": 5, "disagree": 0, "too_close_to_tell": 1}, "mean_difference": 0.02, "mean_absolute_difference_as_percent_of_the_mean_size": 14.3, "mean_absolute_difference_in_changes_between_members_as_percent_of_their_mean_size": 11.8}, "ωB97M-V against r²SCAN+rVV10": {"on_each_member's_sign": {"agree": 3, "disagree": 0, "too_close_to_tell": 1}, "on_each_pair's_order": {"agree": 5, "disagree": 0, "too_close_to_tell": 1}, "mean_difference": 0.13, "mean_absolute_difference_as_percent_of_the_mean_size": 61.9, "mean_absolute_difference_in_changes_between_members_as_percent_of_their_mean_size": 45.2}, "CCSD(T) on a cluster against r²SCAN+rVV10": {"on_each_member's_sign": {"agree": 3, "disagree": 0, "too_close_to_tell": 1}, "on_each_pair's_order": {"agree": 5, "disagree": 0, "too_close_to_tell": 1}, "mean_difference": 0.125, "mean_absolute_difference_as_percent_of_the_mean_size": 59.5, "mean_absolute_difference_in_changes_between_members_as_percent_of_their_mean_size": 37.6}, "RPBE against r²SCAN+rVV10": {"on_each_member's_sign": {"agree": 3, "disagree": 0, "too_close_to_tell": 1}, "on_each_pair's_order": {"agree": 5, "disagree": 0, "too_close_to_tell": 1}, "mean_difference": 0.36, "mean_absolute_difference_as_percent_of_the_mean_size": 171.4, "mean_absolute_difference_in_changes_between_members_as_percent_of_their_mean_size": 123.7}}}, {"quantity": "the saddle's energy from the gas, in eV", "methods_and_checks": ["Plane-wave PAW DFT on slabs in the DFT code, with no zero-point terms. A learned potential proposed the structures, r²SCAN+rVV10 converged them, and any other method is a single point on those. This sort of step hasn't been checked against measurements. Where 17 of our saddles' energies from the gas were set against experiments, mostly for small molecules on silicon and metals, r²SCAN+rVV10 was off by 0.38 eV on average (70% of their mean size), and too low in 16. On the same structures the error was 0.30 eV (55%) in rev-vdW-DF2, 0.28 eV (51%) in RPBE. RPBE has no dispersion term, so can put a state that dispersion binds, as it does a large adsorbed molecule, far too high. The methods' agreement is therefore also counted without it. A value “on a cluster” is a hybrid's on the slab, corrected to the named method on a cluster that is cut from it, and so isn't independent of that hybrid's."], "members": [{"member": "GeCl₂(g) + Cl* → GeCl₃*", "r²SCAN+rVV10": 0.21, "CCSD(T) on a cluster": 0.43, "HSE06-D3(BJ)": 0.19, "rev-vdW-DF2": 0.3, "RPBE": 1.23, "ωB97M-V": 0.44}, {"member": "GeH₂(g) + Cl* → GeH₂Cl*", "note": "Its own record lists a doubt.", "r²SCAN+rVV10": -0.55, "CCSD(T) on a cluster": -0.33, "HSE06-D3(BJ)": -0.57, "rev-vdW-DF2": -0.49, "RPBE": 0.23, "ωB97M-V": -0.36}, {"member": "SiCl₂(g) + Cl* → SiCl₃*", "r²SCAN+rVV10": -0.13, "CCSD(T) on a cluster": 0.08, "HSE06-D3(BJ)": -0.21, "rev-vdW-DF2": -0.07, "RPBE": 0.79, "ωB97M-V": 0.04}, {"member": "SiH₂(g) + Cl* → SiH₂Cl*", "note": "Its own record lists a doubt.", "r²SCAN+rVV10": -1.86, "CCSD(T) on a cluster": -1.55, "HSE06-D3(BJ)": -1.87, "rev-vdW-DF2": -1.75, "RPBE": -0.99, "ωB97M-V": -1.61}], "agreement": {"margin": 0.03, "all methods but CCSD(T) on a cluster and RPBE": {"on_each_member's_sign": {"agree": 3, "disagree": 1}, "on_each_pair's_order": {"agree": 6, "disagree": 0}}, "all methods": {"on_each_member's_sign": {"agree": 2, "disagree": 2}, "on_each_pair's_order": {"agree": 6, "disagree": 0}}, "HSE06-D3(BJ) against r²SCAN+rVV10": {"on_each_member's_sign": {"agree": 4, "disagree": 0}, "on_each_pair's_order": {"agree": 6, "disagree": 0}, "mean_difference": -0.0325, "mean_absolute_difference_as_percent_of_the_mean_size": 4.7, "mean_absolute_difference_in_changes_between_members_as_percent_of_their_mean_size": 3.2}, "rev-vdW-DF2 against r²SCAN+rVV10": {"on_each_member's_sign": {"agree": 4, "disagree": 0}, "on_each_pair's_order": {"agree": 6, "disagree": 0}, "mean_difference": 0.08, "mean_absolute_difference_as_percent_of_the_mean_size": 11.6, "mean_absolute_difference_in_changes_between_members_as_percent_of_their_mean_size": 2.7}, "ωB97M-V against r²SCAN+rVV10": {"on_each_member's_sign": {"agree": 3, "disagree": 1}, "on_each_pair's_order": {"agree": 6, "disagree": 0}, "mean_difference": 0.21, "mean_absolute_difference_as_percent_of_the_mean_size": 30.5, "mean_absolute_difference_in_changes_between_members_as_percent_of_their_mean_size": 4.2}, "CCSD(T) on a cluster against r²SCAN+rVV10": {"on_each_member's_sign": {"agree": 3, "disagree": 1}, "on_each_pair's_order": {"agree": 6, "disagree": 0}, "mean_difference": 0.24, "mean_absolute_difference_as_percent_of_the_mean_size": 34.9, "mean_absolute_difference_in_changes_between_members_as_percent_of_their_mean_size": 4.5}, "RPBE against r²SCAN+rVV10": {"on_each_member's_sign": {"agree": 2, "disagree": 2}, "on_each_pair's_order": {"agree": 6, "disagree": 0}, "mean_difference": 0.898, "mean_absolute_difference_as_percent_of_the_mean_size": 130.5, "mean_absolute_difference_in_changes_between_members_as_percent_of_their_mean_size": 11.6}}}, {"quantity": "the adsorption energy, in eV", "methods_and_checks": ["Plane-wave PAW DFT on slabs in the DFT code, with no zero-point terms. A learned potential proposed the structures, r²SCAN+rVV10 converged them, and any other method is a single point on those. This sort of step hasn't been checked against measurements. Where 17 of our saddles' energies from the gas were set against experiments, mostly for small molecules on silicon and metals, r²SCAN+rVV10 was off by 0.38 eV on average (70% of their mean size), and too low in 16. On the same structures the error was 0.30 eV (55%) in rev-vdW-DF2, 0.28 eV (51%) in RPBE. RPBE has no dispersion term, so can put a state that dispersion binds, as it does a large adsorbed molecule, far too high. The methods' agreement is therefore also counted without it. A value “on a cluster” is a hybrid's on the slab, corrected to the named method on a cluster that is cut from it, and so isn't independent of that hybrid's."], "members": [{"member": "GeCl₂(g) + Cl* → GeCl₃*", "r²SCAN+rVV10": -0.39, "CCSD(T) on a cluster": -0.38, "HSE06-D3(BJ)": -0.48, "rev-vdW-DF2": -0.34, "RPBE": 0.11, "ωB97M-V": -0.4}, {"member": "GeH₂(g) + Cl* → GeH₂Cl*", "note": "Its own record lists a doubt.", "r²SCAN+rVV10": -0.59, "CCSD(T) on a cluster": -0.44, "HSE06-D3(BJ)": -0.63, "rev-vdW-DF2": -0.51, "RPBE": 0.19, "ωB97M-V": -0.47}, {"member": "SiCl₂(g) + Cl* → SiCl₃*", "r²SCAN+rVV10": -0.32, "CCSD(T) on a cluster": -0.31, "HSE06-D3(BJ)": -0.41, "rev-vdW-DF2": -0.29, "RPBE": 0.15, "ωB97M-V": -0.34}, {"member": "SiH₂(g) + Cl* → SiH₂Cl*", "note": "Its own record lists a doubt.", "r²SCAN+rVV10": -1.88, "CCSD(T) on a cluster": -1.59, "HSE06-D3(BJ)": -1.9, "rev-vdW-DF2": -1.79, "RPBE": -1.02, "ωB97M-V": -1.64}], "agreement": {"margin": 0.03, "all methods but CCSD(T) on a cluster and RPBE": {"on_each_member's_sign": {"agree": 4, "disagree": 0}, "on_each_pair's_order": {"agree": 6, "disagree": 0}}, "all methods": {"on_each_member's_sign": {"agree": 1, "disagree": 3}, "on_each_pair's_order": {"agree": 4, "disagree": 2}}, "HSE06-D3(BJ) against r²SCAN+rVV10": {"on_each_member's_sign": {"agree": 4, "disagree": 0}, "on_each_pair's_order": {"agree": 6, "disagree": 0}, "mean_difference": -0.06, "mean_absolute_difference_as_percent_of_the_mean_size": 7.5, "mean_absolute_difference_in_changes_between_members_as_percent_of_their_mean_size": 5.3}, "rev-vdW-DF2 against r²SCAN+rVV10": {"on_each_member's_sign": {"agree": 4, "disagree": 0}, "on_each_pair's_order": {"agree": 6, "disagree": 0}, "mean_difference": 0.0625, "mean_absolute_difference_as_percent_of_the_mean_size": 7.9, "mean_absolute_difference_in_changes_between_members_as_percent_of_their_mean_size": 4.3}, "ωB97M-V against r²SCAN+rVV10": {"on_each_member's_sign": {"agree": 4, "disagree": 0}, "on_each_pair's_order": {"agree": 6, "disagree": 0}, "mean_difference": 0.0825, "mean_absolute_difference_as_percent_of_the_mean_size": 12.3, "mean_absolute_difference_in_changes_between_members_as_percent_of_their_mean_size": 18.6}, "CCSD(T) on a cluster against r²SCAN+rVV10": {"on_each_member's_sign": {"agree": 4, "disagree": 0}, "on_each_pair's_order": {"agree": 6, "disagree": 0}, "mean_difference": 0.115, "mean_absolute_difference_as_percent_of_the_mean_size": 14.5, "mean_absolute_difference_in_changes_between_members_as_percent_of_their_mean_size": 20.1}, "RPBE against r²SCAN+rVV10": {"on_each_member's_sign": {"agree": 1, "disagree": 3}, "on_each_pair's_order": {"agree": 4, "disagree": 2}, "mean_difference": 0.652, "mean_absolute_difference_as_percent_of_the_mean_size": 82.1, "mean_absolute_difference_in_changes_between_members_as_percent_of_their_mean_size": 29.7}}}, {"quantity": "the reaction energy, in eV", "methods_and_checks": ["Plane-wave PAW DFT on slabs in the DFT code, with no zero-point terms. A learned potential proposed the structures, r²SCAN+rVV10 converged them, and any other method is a single point on those. This sort of step hasn't been checked against measurements. Where 17 of our saddles' energies from the gas were set against experiments, mostly for small molecules on silicon and metals, r²SCAN+rVV10 was off by 0.38 eV on average (70% of their mean size), and too low in 16. On the same structures the error was 0.30 eV (55%) in rev-vdW-DF2, 0.28 eV (51%) in RPBE. RPBE has no dispersion term, so can put a state that dispersion binds, as it does a large adsorbed molecule, far too high. The methods' agreement is therefore also counted without it. A value “on a cluster” is a hybrid's on the slab, corrected to the named method on a cluster that is cut from it, and so isn't independent of that hybrid's."], "members": [{"member": "GeCl₂(g) + Cl* → GeCl₃*", "r²SCAN+rVV10": -0.73, "CCSD(T) on a cluster": -0.77, "HSE06-D3(BJ)": -0.82, "rev-vdW-DF2": -0.37, "RPBE": 0.68, "ωB97M-V": -0.67}, {"member": "GeH₂(g) + Cl* → GeH₂Cl*", "note": "Its own record lists a doubt.", "r²SCAN+rVV10": -2.35, "CCSD(T) on a cluster": -2.23, "HSE06-D3(BJ)": -2.36, "rev-vdW-DF2": -2.04, "RPBE": -1.6, "ωB97M-V": -2.13}, {"member": "SiCl₂(g) + Cl* → SiCl₃*", "r²SCAN+rVV10": -2.05, "CCSD(T) on a cluster": -2.04, "HSE06-D3(BJ)": -2.11, "rev-vdW-DF2": -1.66, "RPBE": -0.64, "ωB97M-V": -1.92}, {"member": "SiH₂(g) + Cl* → SiH₂Cl*", "note": "Its own record lists a doubt.", "r²SCAN+rVV10": -3.32, "CCSD(T) on a cluster": -3.15, "HSE06-D3(BJ)": -3.33, "rev-vdW-DF2": -3.03, "RPBE": -2.63, "ωB97M-V": -3.09}], "agreement": {"margin": 0.03, "all methods but CCSD(T) on a cluster and RPBE": {"on_each_member's_sign": {"agree": 4, "disagree": 0}, "on_each_pair's_order": {"agree": 6, "disagree": 0}}, "all methods": {"on_each_member's_sign": {"agree": 3, "disagree": 1}, "on_each_pair's_order": {"agree": 6, "disagree": 0}}, "HSE06-D3(BJ) against r²SCAN+rVV10": {"on_each_member's_sign": {"agree": 4, "disagree": 0}, "on_each_pair's_order": {"agree": 6, "disagree": 0}, "mean_difference": -0.0425, "mean_absolute_difference_as_percent_of_the_mean_size": 2.0, "mean_absolute_difference_in_changes_between_members_as_percent_of_their_mean_size": 3.6}, "rev-vdW-DF2 against r²SCAN+rVV10": {"on_each_member's_sign": {"agree": 4, "disagree": 0}, "on_each_pair's_order": {"agree": 6, "disagree": 0}, "mean_difference": 0.338, "mean_absolute_difference_as_percent_of_the_mean_size": 16.0, "mean_absolute_difference_in_changes_between_members_as_percent_of_their_mean_size": 4.3}, "ωB97M-V against r²SCAN+rVV10": {"on_each_member's_sign": {"agree": 4, "disagree": 0}, "on_each_pair's_order": {"agree": 6, "disagree": 0}, "mean_difference": 0.16, "mean_absolute_difference_as_percent_of_the_mean_size": 7.6, "mean_absolute_difference_in_changes_between_members_as_percent_of_their_mean_size": 7.4}, "CCSD(T) on a cluster against r²SCAN+rVV10": {"on_each_member's_sign": {"agree": 4, "disagree": 0}, "on_each_pair's_order": {"agree": 6, "disagree": 0}, "mean_difference": 0.065, "mean_absolute_difference_as_percent_of_the_mean_size": 4.0, "mean_absolute_difference_in_changes_between_members_as_percent_of_their_mean_size": 9.2}, "RPBE against r²SCAN+rVV10": {"on_each_member's_sign": {"agree": 3, "disagree": 1}, "on_each_pair's_order": {"agree": 6, "disagree": 0}, "mean_difference": 1.06, "mean_absolute_difference_as_percent_of_the_mean_size": 50.4, "mean_absolute_difference_in_changes_between_members_as_percent_of_their_mean_size": 34.9}}}]}